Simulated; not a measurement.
{"formula": "CdI2", "space_group": "P-3m1", "property": "Seebeck coefficient against doping and temperature", "of": {"carriers": "holes"}, "method": {"name": "Boltzmann equation at a constant relaxation time, on HSE06's bands with spin–orbit coupling, as our own script fitted them to its levels and r²SCAN's", "program": "The DFT code and BoltzTraP2 26.3.1", "known_error": "In our only tests with gaps over 1 eV in r²SCAN, on three oxides and TiCoSb, whose gaps reach 2.2 eV, it fell short of all 14 measured coefficients, typically by a third. Our checks add no k-points between the lines that a note describes, so a value can occasionally be off by several times what they show, above all where many bands cross near an edge, as in a supercell."}, "notes": ["Each mass is that of one parabolic band with as many holes and the same conductivity or Seebeck coefficient.", "The values without an axis are for grains of all orientations side by side.", "While one sign of carrier conducts, the coefficient depends on how the relaxation time changes with energy, and not on its length. The second set of values has scattering in proportion to the density of states, which in doped crystals missed measurements by more, nearly always falling short, and sometimes had the wrong sign.", "Doping only moves the Fermi level in the static crystal's bands, which is crude at 10²¹ per cm³. Phonon drag and polarons are left out, and whether the crystal can be so doped or so heated isn't calculated.", "The remaining notes are on the crystal's structure and ground state.", "The gap of a halide in r²SCAN+rVV10 is typically 25 to 35% too narrow, by our tests.", "With spin–orbit coupling a gap in r²SCAN+rVV10 is usually too narrow, so it needn't be nearer the real one than the gap without."], "caution": "Some of these results are doubtful; see the notes after them.", "structure": {"cell": {"a": 4.247, "c": 20.691}, "sites": [["Cd", "1a", 0, 0, 0], ["Cd", "2d", "1/3", "2/3", 0.3331], ["I", "2c", 0, 0, 0.25], ["I", "2d", "1/3", "2/3", 0.5838], ["I", "2d", "1/3", "2/3", 0.9169]], "relaxed_in": "r²SCAN+rVV10", "starting_structure": "a calculated one from the Materials Project"}, "values": {"net_doping_per_cm3": [1e+18, 1e+19, 1e+20, 1e+21], "seebeck_coefficient_microvolt_per_K": {"300 K": [514, 323, 181, 90], "600 K": [693, 496, 308, 151], "900 K": [766, 568, 372, 190]}, "seebeck_coefficient_with_scattering_by_density_of_states_microvolt_per_K": {"300 K": [410, 216, 50, null], "600 K": [550, 353, 167, 59], "900 K": [640, 442, 250, 101]}, "seebeck_coefficient_by_axis_microvolt_per_K": {"a": {"300 K": [500, 309, 162, 92], "600 K": [681, 484, 299, 152], "900 K": [764, 566, 371, 194]}, "c": {"300 K": [null, null, null, null], "600 K": [null, null, null, null], "900 K": [null, null, null, null]}}, "conductivity_over_relaxation_time_1e18_per_ohm_m_s": {"300 K": [0.028, 0.27, 2.2, null], "600 K": [0.017, 0.17, 1.6, null], "900 K": [0.013, 0.13, 1.3, 12]}, "conductivity_over_relaxation_time_by_axis_1e18_per_ohm_m_s": {"a": {"300 K": [0.038, 0.36, 2.7, 16], "600 K": [0.02, 0.2, 1.9, 14], "900 K": [0.015, 0.15, 1.5, 13]}, "c": {"300 K": [null, null, null, null], "600 K": [null, null, null, null], "900 K": [null, null, null, null]}}, "fermi_level_below_the_valence_band_top_eV": {"300 K": [-0.09, -0.02, 0.05, 0.16], "600 K": [-0.26, -0.14, -0.02, 0.13], "900 K": [-0.47, -0.3, -0.11, 0.09]}, "conductivity_mass_in_electron_masses": {"300 K": [1.0, 1.0, 1.3, null], "600 K": [1.7, 1.7, 1.8, null], "900 K": [2.1, 2.1, 2.2, 2.4]}, "seebeck_mass_in_electron_masses": {"300 K": [1.2, 1.2, 1.7, 3.2], "600 K": [2.3, 2.4, 2.5, 3.1], "900 K": [2.8, 2.8, 2.8, 2.9]}, "highest_power_factor_over_relaxation_time_1e10_W_per_m_K2_s": {"300 K": null, "600 K": null, "900 K": 42}, "doping_at_that_power_factor_per_cm3": {"300 K": null, "600 K": null, "900 K": 1e+21}, "seebeck_coefficient_at_that_power_factor_microvolt_per_K": {"300 K": null, "600 K": null, "900 K": 190}, "gap_of_these_bands_eV": 2.81}, "ground_state": {"method": "r²SCAN+rVV10", "program": "dft", "energy_above_hull_meV_per_atom": 0, "magnetic_order": "none"}, "notes_on_the_results": {"notes": ["The bands are r²SCAN's, corrected by a fit to HSE06's own levels at 34 k-points. Near the edges the fit misses a point that is left out of it by about 2 meV, on average.", "The bands have a gap of 2.81 eV, against a gap of 2.34 eV in r²SCAN with spin–orbit coupling.", "The sums count the calculated bands' states within 1.2 eV of the band edges, with BoltzTraP2's limit on the Fermi function's argument (fd._FD_XMAX) set to 60. For the second set, our script finds the mean squared velocity at each energy in bins of 0.005 meV, on up to eight randomly shifted k-meshes.", "BoltzTraP2 interpolated the bands from 342 k-points that symmetry leaves distinct, and misses further points near the edges by about 3 meV. The crystal's lattice planes lie up to 20.7 Å apart, so each k-point near a band edge was put on a line of 16 across the zone, at right angles to those planes. As a check, the sums were repeated with lines of half as many, and with a Fourier series that is smoother from one line to the next, each time with other random shifts. That changes the given tables of Seebeck coefficients and conductivities by 5% or less, with a coefficient's size taken as at least 86 μV/K and at most 500. Any that it changes by over 5%, or doesn't give, is null, as is an axis's coefficient wherever its conductivity is. So is any mass or power factor that rests on one, or itself changes by over 10%, or whose best doping isn't settled.", "The highest power factor is sought among the dopings of 10¹⁷ to 10²¹ per cm³ that give the coefficient the carriers' own sign, and leave the Fermi level within 0.5 eV of the gap. At 900 K it is still rising at one of those limits."]}, "run_times": {"this_property": ["r²SCAN single point, 2 runs (9 atoms): 7 s (36 k-points) and 17 s (162 k-points) on 4 vCPUs (AMD EPYC).", "r²SCAN single point with band energies, 3 runs (9 atoms, 36 k-points): from 12 s (bands at 22 k-points) to 16 s (bands at 34 k-points) on 4 vCPUs (AMD EPYC), summing to 41 s.", "r²SCAN+SOC single point with band energies, 3 runs (9 atoms, 36 k-points): from 19 s (bands at 24 k-points) to 30 s (bands at 76 k-points) on 16 vCPUs (Intel Xeon), summing to 68 s.", "r²SCAN+SOC single point with band energies, 2 runs (9 atoms, 36 k-points, bands at 4 k-points): 22 to 33 s each on 4 vCPUs (Intel Xeon).", "Gaussian-process model of a hybrid's correction to the bands, 3 runs: 1 to 2 s each on 4 vCPUs (AMD EPYC), summing to 5 s.", "HSE06+SOC single point with band energies, 3 runs (9 atoms, 16 k-points, light settings): from 49 s (bands at 9 k-points) to 2.9 min (bands at 12 k-points) on 32 vCPUs, summing to 5.6 min.", "r²SCAN+SOC single point with band energies, 3 runs (9 atoms, 36 k-points): from 22 s (bands at 89 k-points) to 70 s (bands at 90 k-points) on 16 vCPUs, summing to 2.6 min.", "BoltzTraP2, band interpolation and Boltzmann transport, 3 runs (9 atoms, 15 bands): from 16 s (174 irreducible k-points) to 42 s (342 irreducible k-points) on 4 vCPUs (Intel Xeon), summing to 98 s.", "Together these used 4.2 vCPU-hours."]}}